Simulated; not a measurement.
{"formula": "ScAl3N4", "space_group": "Cm", "property": "quasiparticle band gap", "method": {"name": "G₀W₀ from r²SCAN, without phonons or spin–orbit coupling", "program": "dft", "known_error": "In our tests on 44 semiconductors without heavy atoms, none an oxide, G₀W₀ from r²SCAN missed the measured band gap by 0.15 eV on average, and was more often too wide."}, "notes": ["Excitons absorb light below this gap: by some tens of meV in a covalent semiconductor, by up to several tenths of an eV in an oxide, and by 1 to 4 eV where molecular ions or separate groups, such as NO₂⁻ or VO₄³⁻, hold them.", "The DFT code gives the quasiparticle levels, and our own scripts extrapolate them in plane waves and k-points and interpolate them onto a denser mesh of k-points.", "Coordinates of k are in the reciprocal axes of the conventional cell."], "caution": "Some of these results are doubtful; see the notes after them.", "values": {"band_gap_eV": 5.43, "gap_type": "indirect", "valence_top_at": "zone-boundary point k = (0.5, 0.5, −0.5)", "conduction_bottom_at": "Γ", "least_direct_gap_eV": 5.57, "least_direct_gap_at": "Γ", "numerical_error_eV": 0.06, "quasiparticle_weight_at_valence_top": 0.78, "quasiparticle_weight_at_conduction_bottom": 0.82, "gap_between_the_same_states_in_r²SCAN_eV": 4.27, "gap_between_the_same_states_with_bare_exchange_eV": 12.2}, "structure": {"cell": {"a": 11.564, "b": 3.205, "c": 5.596, "beta": 118.94}, "sites": [["Sc", "2a", 0, 0, 0], ["Al", "2a", 0.2402, 0, 0.8994], ["Al", "2a", 0.4946, 0, 0.4882], ["Al", "2a", 0.7479, 0, 0.4151], ["N", "2a", 0.052, 0, 0.6956], ["N", "2a", 0.3007, 0, 0.2941], ["N", "2a", 0.5628, 0, 0.2479], ["N", "2a", 0.7946, 0, 0.7943]], "relaxed_in": "r²SCAN", "starting_structure": "an ordered model of a disordered alloy, made by putting other elements into a structure from the Materials Project or the Crystallography Open Database and relaxing it with the learned potential PET-OMat"}, "ground_state": {"method": "r²SCAN", "program": "dft", "energy_above_hull_meV_per_atom": 157, "band_gap_eV": 4.26, "magnetic_order": "none"}, "notes_on_the_results": {"notes": ["In r²SCAN the valence-band top is at a point near k = (0, 0.46, 0.5), where G₀W₀'s band is too near its own top to tell which is higher.", "On 80 k-points, with the screening and the empty bands cut off at 100 eV, G₀W₀'s gap is an unconverged 5.15 eV. Extrapolating the mesh, from 48 and 80 points, changes that by −0.01 eV. Extrapolating the basis, by runs with harder PAW files and cutoffs of up to 400 eV on a coarser mesh, and by a remainder that is fitted to higher cutoffs in small cells, changes it by +0.30 eV. The numerical error is about ±0.06 eV, mostly from the basis."]}, "run_times": {"this_property": ["G₀W₀@r²SCAN quasiparticle energies with their ground state, 5 runs (8 atoms): from 6 s (6 k-points, 226 bands, 100 eV screening cutoff) to 2.1 min (80 k-points, 226 bands, 100 eV screening cutoff) on 4 vCPUs, summing to 4.6 min.", "G₀W₀@r²SCAN quasiparticle energies with their ground state (8 atoms, 6 k-points, 1,681 bands, 400 eV screening cutoff): 42 s on 16 vCPUs (AMD EPYC).", "r²SCAN single point with band energies (8 atoms, 96 k-points, bands at 37 k-points): 7 s on 4 vCPUs (Intel Xeon).", "Together these used 30 vCPU-minutes."]}}